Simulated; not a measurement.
{"formula": "Ca4MnFe3O10", "space_group": "P2_1/c", "property": "effective masses", "method": {"name": "r²SCAN+U without spin–orbit coupling or phonons, as the bare bands' conductivity masses, averaged over each edge's carriers at 300 K", "program": "The DFT code and BoltzTraP2 26.3.1"}, "notes": ["A carrier's mass is the harmonic mean over directions.", "The distance to the next band is the least at one k-point, among the states within 0.1 eV of the edge.", "The moments are held in their order, which a real crystal may have lost at 300 K. Another order, even of nearly the same energy, can halve or double a heavy mass.", "Values are capped at 50 mₑ. A heavier mass is only rough, and the interpolation's noise can make it far too light.", "These masses can depend strongly on the U, and with the same U two codes differed by a quarter in one of our tests. Real carriers in such a crystal may hop as small polarons, which are left out.", "Coordinates of k are in the reciprocal axes of the conventional cell.", "The remaining notes are on the crystal's structure and ground state.", "In our tests on oxides, the gap in r²SCAN with a U missed measured ones by 0.5 eV on average, and was about as often too wide as too narrow.", "r²SCAN+U can choose the wrong magnetic order, or give one to a crystal that really has none."], "caution": "Some of these results are doubtful; see the notes after them.", "values": {"electron_mass_mₑ": 0.7, "electron_masses_by_direction_mₑ": {"along a": 0.42, "along b": 0.51, "normal to the ab plane": "over 50"}, "electron_density_of_states_mass_mₑ": 1.2, "effective_density_of_conduction_states_at_300_K_per_cm3": 3.3e+19, "conduction_bottom_at": "Γ", "distance_to_the_next_conduction_band_of_its_spin_eV": 0.93, "hole_mass_mₑ": 6.8, "hole_masses_by_direction_mₑ": {"along a": 4.4, "along b": 4.7, "normal to the ab plane": "over 50"}, "hole_density_of_states_mass_mₑ": 5.8, "effective_density_of_valence_states_at_300_K_per_cm3": 3.5e+20, "valence_top_at": "zone-boundary point k = (0, 0.5, 0)", "distance_to_the_next_valence_band_of_its_spin_eV": 0.11}, "structure": {"cell": {"a": 5.524, "b": 5.382, "c": 15.967, "beta": 110.1}, "sites": [["Ca", "4e", 0.0879, 0.0291, 0.6098], ["Ca", "4e", 0.3716, 0.0255, 0.8905], ["Mn", "2a", 0, 0, 0], ["Fe", "2d", 0.5, 0, 0.5], ["Fe", "4e", 0.3134, 0.553, 0.7523], ["O", "4e", 0.0636, 0.0371, 0.1473], ["O", "4e", 0.2371, 0.7312, 0.0171], ["O", "4e", 0.2843, 0.2221, 0.0167], ["O", "4e", 0.297, 0.0251, 0.3639], ["O", "4e", 0.3734, 0.5966, 0.2496]], "relaxed_in": "r²SCAN+U (U = 1.7 eV on Mn and 2.5 eV on Fe)", "starting_structure": "a calculated one from the Materials Project"}, "ground_state": {"method": "r²SCAN+U", "program": "dft", "energy_above_hull_meV_per_atom": 3, "magnetic_order": "antiferromagnetic"}, "notes_on_the_results": {"notes": ["Electrons, whose edge lies at Γ: 0.42 mₑ along a, 0.51 along b and over 100000 normal to the ab plane, with a harmonic mean of 0.70. Their density-of-states mass, with all bands and valleys, is 1.19 mₑ. At the edge's own wavevector, the next band of its spin lies 1.04 eV higher. Among the states within 0.1 eV of the edge, that vertical distance falls to about 0.93 eV.", "Holes, whose edge lies at the zone-boundary point k = (0, 0.5, 0): 4.42 mₑ along a, 4.73 along b and 920 normal to the ab plane, with a harmonic mean of 6.83. Their density-of-states mass, with all bands and valleys, is 5.75 mₑ. At the edge's own wavevector, the next band of its spin lies 0.36 eV lower. Among the states within 0.1 eV of the edge, that vertical distance falls to about 0.11 eV.", "The gap of these bands, 1.36 eV, is well under HSE06's, 2.65, but HSE06 can overstate the gaps of such compounds, so either may be the nearer."], "on_the_method": {"known_error": "We have no test on magnets or on bands as narrow as its holes', whose masses depend strongly on the functional and the U, and whose real carriers often hop as small polarons."}}, "run_times": {"this_property": ["r²SCAN+U single point with band energies, 7 runs (36 atoms, 100 k-points, spin-polarised): from 58 s (bands at 1 k-point) to 4.5 min (bands at 320 k-points) on 16 vCPUs (AMD EPYC), summing to 18 min.", "BoltzTraP2, band interpolation and Boltzmann transport (36 atoms, 6 bands, 629 irreducible k-points): 26 s on 4 vCPUs (Intel Xeon).", "Together these used 4.7 vCPU-hours."]}}